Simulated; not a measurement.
{"formula": "Hf3TiO8", "space_group": "P-1", "property": "point defect", "of": {"defect": "interstitial O"}, "method": {"name": "r²SCAN supercell at one k-point, searched from several starting structures in PBEsol, relaxed in VASP, given its energies by single points in our DFT code, corrected for its size, and set against HSE06's band edges, with VASP's changes of energy in a larger supercell of 192 atoms", "program": "VASP 6.6.1 for the supercells' structures, with our DFT code for their energies, our DFT code for the band edges and the permittivity, and pydefect 0.10.1 for the correction", "known_error": "This sort of defect wasn't checked systematically, but donors' levels deeper than 0.1 eV were 0.4 eV from measured ones on average, and anion vacancies' 0.6 eV; formation energies were 0.5 eV off for Schottky and Frenkel pairs, nearly all in halides, and a like calculation of neutral oxygen vacancies was 0.8 eV off; those tests had no larger supercell. All those tests but the oxygen vacancies' had VASP's energies for the supercells, and not our DFT code's. The cells weren't relaxed again in our DFT code, which would usually change the energies only slightly. A capture's relaxation and emission peak are more sensitive to that."}, "notes": ["Charges from +2 to −2 were calculated, in a supercell of 96 atoms whose images lie 10.5 Å apart. There, at one mean-value k-point, away from Γ, VASP relaxed 81 defect structures with PBEsol, and then, with r²SCAN, the best at each charge that the defect held. A relaxation stops, often at its first step in the second functional, once it is predicted to gain under 4 meV more in the first or 8 meV in the second, and that gain is counted. One that runs out of steps may have up to 50 meV left. The size correction (after Kumagai and Oba) uses a static permittivity of 18 to 30 by axis.", "Each charge's spin was chosen at a k-point that splits degenerate levels, and in PBEsol unless another came close there, so a higher one may be the true one. Only its likeliest places were calculated, so a lower one may have been missed. Only the nearest neighbours are listed, so longer bonds may be left out. In such a compound of Ti, HSE06's gap may be too wide as well as too narrow, and the levels' depths err with it. The edges' error also passes into the formation energies of charged states, and of those with a shallow or localised carrier.", "The remaining notes are on the crystal's structure and ground state.", "In a wide-gap oxide of Ti, V, Nb, Ta, Mo or W, the gap in r²SCAN is typically 0 to 15% below the measured edge of absorption, by our tests."], "structure": {"cell": {"a": 5.044, "b": 5.26, "c": 10.203, "alpha": 90.66, "beta": 90.83, "gamma": 99.17}, "sites": [["Hf", "2i", 0.2154, 0.2859, 0.4804], ["Hf", "2i", 0.2183, 0.2916, 0.9786], ["Hf", "2i", 0.2201, 0.794, 0.7704], ["Ti", "2i", 0.2484, 0.7938, 0.2731], ["O", "2i", 0.0391, 0.0346, 0.6243], ["O", "2i", 0.0505, 0.0217, 0.1219], ["O", "2i", 0.0613, 0.533, 0.6248], ["O", "2i", 0.0633, 0.5293, 0.1342], ["O", "2i", 0.4273, 0.6471, 0.407], ["O", "2i", 0.426, 0.6567, 0.9168], ["O", "2i", 0.4337, 0.137, 0.3383], ["O", "2i", 0.4449, 0.16, 0.8323]], "relaxed_in": "r²SCAN", "starting_structure": "an ordered model of a disordered alloy, made by putting other elements into a structure from the Materials Project or the Crystallography Open Database and relaxing it with the learned potential PET-OMat"}, "values": {"host_band_gap_eV": 4.59, "stable_charges": [2, 1, 0, -2], "transition_levels": [{"charges": "+2/+1", "above_valence_band_eV": 0.72, "below_conduction_band_eV": 3.86}, {"charges": "+1/0", "above_valence_band_eV": 1.11, "below_conduction_band_eV": 3.48}, {"charges": "0/-2", "above_valence_band_eV": 2.22, "below_conduction_band_eV": 2.37}], "formation_energy_with_fermi_level_at_valence_band_top_eV": {"+2": 0.95, "+1": 1.68, "0": 2.79, "-1": 5.29, "-2": 7.23}, "formation_energy_with_fermi_level_in_mid_gap_eV": 2.64, "growth_for_these_energies": {"favours_the_defect": "most", "chemical_potentials_from_elements_at_0_K_eV": {"O": -1.1}, "in_equilibrium_with": ["the phases into which the crystal would decompose, in its place", "O₂ gas at 1000 K and 1 bar"]}, "opposite_growth": {"chemical_potentials_from_elements_at_0_K_eV": {"O": -4.0}, "in_equilibrium_with": ["the phases into which the crystal would decompose, in its place", "solid TiO₂ from the Materials Project", "solid Ti₅O₉"], "adds_to_formation_energy_eV": 2.9}, "unpaired_electrons": {"+2": 0, "+1": 1, "0": 0, "-2": 0}, "capture_of_a_carrier": {"charge_before": -1, "captures": "hole", "zero_phonon_line_eV": 2.5, "relaxation_energy_eV": null, "mean_phonon_energy_meV": null, "huang_rhys_factor": null, "classical_barrier_to_nonradiative_capture_eV": null, "emission_peak_if_radiative_eV": null, "emission_width_at_300_K_eV": null}}, "ground_state": {"method": "r²SCAN", "program": "our DFT code", "energy_above_hull_meV_per_atom": 27, "magnetic_order": "none"}, "notes_on_the_results": {"notes": ["Aligned by the mean electrostatic potential, HSE06's valence-band top lies 0.67 eV below r²SCAN's, and its conduction-band bottom 0.63 eV above r²SCAN's, whose gap is 3.29 eV with the supercell's settings. These values leave out spin–orbit coupling, which hardly changes the ground state's gap. Unless it is said below, a deep level stays put while those edges move, so its depth changes by that edge's shift.", "The formation energies and levels are from single points in our DFT code with r²SCAN, at the same k-point, on the structures that VASP relaxed: the perfect cell's and the defect's at charges of +2, +1, 0, −1 and −2. The elements' energies are our DFT code's too, as the chemical potentials are. The structures, the spins, the orbitals that decide which states count, the changes in the larger supercell and the relaxation that follows a capture are VASP's. So are r²SCAN's own gap and band edges above, and the energy by which the perfect crystal traps a carrier, which therefore compares only roughly with the energies here.", "With r²SCAN, VASP also relaxed the states that are stable or nearly so in a larger supercell, of 192 atoms whose images lie 13.4 Å apart, and corrected them likewise. That changed their energies by +0.03 eV at +2, +0.02 eV at +1, −0.02 eV at 0, +0.01 eV at −1 and +0.13 eV at −2. The results include those changes, while the structures, the relaxation that follows a capture and any other state's energy are the first cell's. Counting from the valence-band top, the first cell alone gave (+2/+1) at 0.73 eV; (+1/0) at 1.15 eV; (0/−2) at 2.15 eV. A still larger cell might move the formation energy by up to as much again, either way.", "The level (0/−2) takes more than one electron at once (negative U), and there the charge −1 lies 0.28 eV higher.", "At a charge of −2, it has 1 Ti at 2.01 Å, 2 Hf at 2.10 Å and 2 O at 2.33 to 2.37 Å, and one O atom has moved 1.0 Å away from it. At a charge of 0, it has 1 O at 1.51 Å. At a charge of +1, with one unpaired electron and 67% of the atoms' spin on two O, it has 1 O at 1.44 Å. At a charge of +2, it has 1 O at 1.39 Å.", "These energies put the crystal 27 meV per atom above its competing phases of other formulas, which is within the functional's error, so it is taken as level with them, which narrows the chemical potentials' range or fixes them. From its element at 0 K, whatever else that would form, it costs 1.10 eV less.", "At a charge of −1 the defect can capture a hole from the valence-band top, which frees 2.50 eV. The energy that the atoms then give to phonons is uncertain, since before they move the captured carrier may lie partly in a band, so it isn't given, and nor is what follows from it. Any error in HSE06's gap passes into these energies. This capture is at the level (0/−1), 2.50 eV above the valence-band top and 2.08 eV below the conduction-band bottom. That isn't among the levels above, since the state at a charge of −1 misses being stable by 0.28 eV where it comes nearest. In that state, with one unpaired electron and 82% of the atoms' spin on two O, it has 3 O at 2.02 to 2.45 Å, 1 Ti at 2.05 Å and 2 Hf at 2.12 to 2.26 Å. The hole is taken from its band's edge, though by this method it first traps itself in this crystal, by 0.32 eV, which would lower the zero-phonon line by as much.", "O₂ is taken as no richer than at 1000 K and 1 bar, and all else is at 0 K. With the Fermi level less than 0.97 eV below the conduction-band bottom its energy is below zero, so it would form until it had pushed the Fermi level back."]}, "run_times": {"this_property": ["Our DFT code, r²SCAN single point, 7 runs: from 21 s (24 atoms, 40 k-points) to 3.4 min (97 atoms, 1 k-point, spin-polarised, charged cell) on 4 vCPUs (Intel Xeon), summing to 13 min.", "Our DFT code, HSE06 single point with band energies (24 atoms, 18 k-points, bands at 7 k-points): 2.8 min on 16 vCPUs (AMD EPYC).", "Our DFT code, r²SCAN single point with band energies (24 atoms, 72 k-points, bands at 4 k-points): 32 s on 4 vCPUs (Intel Xeon 6975P-C).", "Our DFT code, r²SCAN DFPT Γ-point phonons, permittivity and Born charges with their ground state (24 atoms, 40 k-points, further k-points of its own for the field's response): 3.3 min on 16 vCPUs (Intel Xeon).", "pydefect, finite-size charge corrections, 65 runs: 2 to 4 s each on 4 vCPUs, summing to 2.6 min.", "Its runs, timed or not, include those on the perfect crystal, and any on an element, but not those behind its hull of competing phases."]}}